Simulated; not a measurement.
{"formula": "Na2Se", "space_group": "Fm-3m", "property": "point defect", "of": {"defect": "F on Se's site"}, "method": {"name": "r²SCAN+rVV10 supercell at one k-point, searched from several starting structures in PBEsol, corrected for its size, and set against HSE06's band edges", "program": "VASP 6.6.1, with our DFT code for the band edges and the permittivity, and pydefect 0.10.1 for the correction"}, "notes": ["Charges from +1 to −1 were calculated, in a supercell of 48 atoms whose images lie 11.7 Å apart. There, at one mean-value k-point, away from Γ, VASP relaxed twelve defect structures with PBEsol, and then, with r²SCAN+rVV10, the best at each charge that the defect held. A relaxation stops, often at its first step in the second functional, once it is predicted to gain under 4 meV more in the first or 8 meV in the second, and that gain is counted. One that runs out of steps may have up to 50 meV left. The size correction (after Kumagai and Oba) uses a static permittivity of 6.3.", "The remaining notes are on the crystal's structure and ground state.", "The gap in r²SCAN+rVV10 is typically 20 to 30% too narrow, by our tests."], "caution": "Some of these results are doubtful; see the notes after them.", "structure": {"cell": {"a": 6.751}, "sites": [["Na", "8c", 0.25, 0.25, 0.25], ["Se", "4a", 0, 0, 0]], "relaxed_in": "r²SCAN+rVV10", "starting_structure": "a measured one from the Crystallography Open Database"}, "values": {"host_band_gap_eV": 3.04, "stable_charges": [1, 0], "transition_levels": [{"charges": "+1/0", "above_valence_band_eV": 2.51, "below_conduction_band_eV": 0.53}], "formation_energy_with_fermi_level_at_valence_band_top_eV": {"+1": -1.17, "0": 1.34, "-1": 4.61}, "formation_energy_with_fermi_level_in_mid_gap_eV": 0.35, "growth_for_these_energies": {"favours_the_defect": "most", "chemical_potentials_from_elements_at_0_K_eV": {"F": -5.96, "Se": -3.76}, "in_equilibrium_with": ["elemental Na", "solid NaF from the Materials Project"]}, "unpaired_electrons": {"+1": 0, "0": 1}, "capture_of_a_carrier": {"charge_before": 0, "captures": "hole", "zero_phonon_line_eV": 2.51, "relaxation_energy_eV": 0.63, "mean_phonon_energy_meV": 23, "huang_rhys_factor": 27.6, "classical_barrier_to_nonradiative_capture_eV": 1.4, "emission_peak_if_radiative_eV": 1.88, "emission_width_at_300_K_eV": 0.44}}, "ground_state": {"method": "r²SCAN+rVV10", "program": "our DFT code", "energy_above_hull_meV_per_atom": 0, "magnetic_order": "none"}, "notes_on_the_results": {"notes": ["Aligned by the mean electrostatic potential, HSE06's valence-band top lies 0.33 eV below r²SCAN+rVV10's, and its conduction-band bottom 0.07 eV above r²SCAN+rVV10's, whose gap is 2.65 eV with the supercell's settings. Unless it is said below, a deep level stays put while those edges move, so its depth changes by that edge's shift.", "No negative state was found to be stable in the gap (though the crossing (0/−1) lies only 0.23 eV inside the conduction band).", "At a charge of +1, it has 4 Na at 2.31 Å, where Se had 8 Na at 2.92 Å (of which 4 Na are now 4.02 Å away), and lies 1.1 Å off the site. At a charge of 0, with one unpaired electron, it has 4 Na at 2.24 Å, where Se had 8 Na at 2.92 Å (of which 4 Na are now 4.10 Å away), and lies 1.5 Å off the site.", "At a charge of −1 it or the atoms near it can rearrange, but the best such structure that was found misses being stable by 0.23 eV where it comes nearest: it has 4 Na at 2.21 Å, where Se had 8 Na at 2.92 Å (of which 4 Na are now 4.49 to 4.52 Å away), and lies 2.1 Å off the site.", "At a charge of 0 the defect can capture a hole from the valence-band top, which frees 2.51 eV. The atoms then move, by 3.0 amu^½ Å in mass-weighted distance, and give 0.63 eV to phonons, so the emission peaks at 1.88 eV. Of that relaxation, 0.23 eV is the correction for the cell's size, mostly for the ions' polarisation beyond it. The motion and its forces are only those within the cell. By the forces that set off that motion, the phonons' mean energy is 23 meV, and so the Huang–Rhys factor is 28. That makes the band 0.28 eV wide at half its height in the cold, and 0.44 eV at 300 K. The two states' parabolas cross 1.4 eV up, which is the classical barrier to capture without light. Any error in HSE06's gap passes into these energies. Stiff modes rule the phonons' mean energy, so the Huang–Rhys factor is a lower bound. The hole is taken from its band's edge, though by this method it first traps itself in this crystal, by 0.22 eV, which would lower the zero-phonon line by as much. In our tests in GaN, this method's emission peaks were 0.15 to 0.9 eV too low.", "At a charge of −1 the extra electrons spread widely from each of the search's usual starting structures that settled in PBEsol, whose conduction band lies too low. So three distorted starting structures were relaxed again at a k-point where that band lies 1.03 eV higher. The lowest structure that kept those electrons localised was relaxed in r²SCAN+rVV10 at the usual k-point, and kept them there too.", "F₂ is taken as no richer than at 1000 K and 1 bar, and all else is at 0 K. With the Fermi level less than 1.17 eV above the valence-band top its energy is below zero, so it would form until it had pushed the Fermi level back.", "Only the nearest neighbours are listed, so longer bonds may be left out. HSE06 often makes so wide a gap too narrow, by a few tenths of an eV or, in the widest, by over 2 eV, so levels may lie further from one edge or both than is given, and one just inside the true gap may be missed. The edges' error also passes into the formation energies of charged states, and of those with a shallow or localised carrier.", "The remaining notes are on the crystal's structure and ground state.", "Learned potentials relaxed some other structures of this formula and put them higher, and DFT didn't calculate them, so one may still be lower."], "on_the_method": {"known_error": "Twenty donors' levels were 0.15 eV from measured ones on average, but the seven deeper than 0.1 eV were 0.4 off and the worst 1.4; formation energies were 0.5 eV off for Schottky and Frenkel pairs, nearly all in halides, and a like calculation of neutral oxygen vacancies was 0.8 eV off."}}, "run_times": {"this_property": ["Our DFT code, r²SCAN single point, 2 runs (3 atoms): 4 s (5×5×5 k-mesh) and 5 s (8×8×8 k-mesh) on 4 vCPUs (AMD EPYC).", "Our DFT code, r²SCAN single point with band energies, 2 runs (3 atoms, 5×5×5 k-mesh): 5 s (bands at 9 k-points) and 6 s (bands at 47 k-points) on 4 vCPUs (AMD EPYC).", "Our DFT code, HSE06 single point with band energies (3 atoms, 5×5×5 k-mesh, bands at 1 k-point): 8 s on 16 vCPUs (AMD EPYC).", "Our DFT code, r²SCAN single point with band energies (3 atoms, 6×6×6 k-mesh, bands at 4 k-points): 6 s on 4 vCPUs (AMD EPYC).", "Our DFT code, r²SCAN DFPT Γ-point phonons, permittivity and Born charges with their ground state (3 atoms, 6×6×6 k-mesh, further k-points of its own for the field's response): 21 s on 4 vCPUs (AMD EPYC).", "pydefect, finite-size charge corrections, 13 runs: 1 to 3 s each on 4 vCPUs (AMD EPYC), summing to 26 s.", "Its runs, timed or not, include those on the perfect crystal, and any on an element, but not those behind its hull of competing phases."]}}